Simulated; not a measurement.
{"formula": "Al7BN8", "space_group": "Cm", "property": "point defect", "of": {"defect": "Eu on Al's site", "site": ["Al", "4b", 0.3422, 0.2446, 0.1726]}, "method": {"name": "HSE06 supercell at one k-point, with the atoms relaxed from where r²SCAN left them after a search in PBEsol, and corrected for its size, with r²SCAN's changes of energy in a larger supercell of 240 atoms", "program": "VASP 6.6.1, with our DFT code for the band gap and the permittivities, and pydefect 0.10.1 for the correction", "known_error": "Levels of a 4f shell weren't checked against measurement, but in r²SCAN Eu's lay 1.1 and 2.9 eV nearer the valence band, in two crystals, than an empirical model of spectra puts them; those tests had no larger supercell and no relaxation in the hybrid."}, "notes": ["The remaining notes are on the crystal's structure and ground state.", "The gap in r²SCAN is typically 20 to 30% too narrow, by our tests."], "caution": "Some of these results are doubtful; see the notes after them.", "values": {"stable_charges": null, "transition_levels": null}, "structure": {"cell": {"a": 9.765, "b": 6.091, "c": 7.182, "beta": 132.7}, "sites": [["Al", "2a", 0, 0, 0], ["Al", "2a", 0.0951, 0, 0.6771], ["Al", "2a", 0.5158, 0, 0.004], ["Al", "4b", 0.2637, 0.2519, 0.5113], ["Al", "4b", 0.3422, 0.2446, 0.1726], ["B", "2a", 0.5887, 0, 0.6741], ["N", "2a", 0.3235, 0, 0.0039], ["N", "2a", 0.4203, 0, 0.6709], ["N", "2a", 0.7938, 0, 0.9766], ["N", "2a", 0.9055, 0, 0.6749], ["N", "4b", 0.0727, 0.2707, 0.5221], ["N", "4b", 0.1504, 0.2458, 0.1743]], "relaxed_in": "r²SCAN", "starting_structure": "an ordered model of a disordered alloy, made by putting other elements into a structure from the Materials Project or the Crystallography Open Database and relaxing it with the learned potential PET-OMat"}, "ground_state": {"method": "r²SCAN", "program": "our DFT code", "energy_above_hull_meV_per_atom": 136, "magnetic_order": "none"}, "notes_on_the_results": {"notes": ["Charges from +4 to −4 were calculated, in a supercell of 96 atoms whose images lie 9.8 Å apart. There, at one mean-value k-point, away from Γ, VASP relaxed 121 defect structures with PBEsol, and then, with r²SCAN, the best at each charge that the defect held. A relaxation stops, often at its first step in the second functional, once it is predicted to gain under 4 meV more in the first or 8 meV in the second, and that gain is counted. One that runs out of steps may have up to 50 meV left. The size correction (after Kumagai and Oba) uses a static permittivity of 8.9 to 9.6 by axis. Each of three sites of Al had its own search through the charges. The numbers here are for the site Al5, on which the defect costs least in r²SCAN, to within 0.1 eV, in mid-gap. Of the five sites that Al has, only three were calculated.", "VASP then relaxed the perfect cell and nine of the defect's structures in HSE06, on the same lattice. The perfect cell's atoms moved by up to 0.01 Å, which gained 0.01 eV, and the defect's structures were given the same moves beforehand. The valence-band top is the perfect cell's highest level, moved by r²SCAN's step from its k-point to the true top. The gap of 5.06 eV is HSE06's by our DFT code on r²SCAN's structure, less the 0.03 eV by which relaxing narrowed it at the cell's k-point.", "With r²SCAN, VASP also relaxed the states that are stable or nearly so in a larger supercell, of 240 atoms whose images lie 14.4 Å apart, and corrected them likewise. That changed their energies by −0.06 eV at +3, −0.02 eV at +2, −0.04 eV at +1, −0.05 eV at 0, −0.58 eV at −1, −0.13 eV at −2 and +0.21 eV at −3. HSE06 wasn't run in that cell, and its energies at those charges are given the same changes. A still larger cell might move a level by up to as much again, either way.", "Its levels in HSE06 aren't settled, since not every run finished soundly.", "Counting from the valence-band top, the study from r²SCAN's energies, in HSE06's gap of 5.09 eV on r²SCAN's structure, has (+3/+2) at 0.00 eV; (+2/+1) at 0.43 eV; (+1/0) at 1.46 eV; (0/−1) at 2.80 eV.", "These further numbers aren't settled. By HSE06's own states, at +4, +3, −1, −2, −3 and −4, (+3/−1) lies 0.92 eV above the valence-band top.", "Each charge's spin was set by Hund's rule. An electron that might trap itself beside it wasn't sought. At a charge of −1 the larger supercell changed the energy by far more than is usual, so the two cells may have relaxed to different structures, and the energies and levels there are less sure. An element's sites are numbered in the order in which the structure lists them."]}, "run_times": {"this_property": ["Our DFT code, r²SCAN single point (16 atoms, 4×4×4 k-mesh): 10 s on 4 vCPUs (AMD EPYC).", "Our DFT code, HSE06 single point (16 atoms, 32 k-points): 18 s on 16 vCPUs (AMD EPYC).", "Our DFT code, r²SCAN single point with band energies (16 atoms, 108 k-points, bands at 4 k-points): 11 s on 4 vCPUs (AMD EPYC).", "Our DFT code, r²SCAN DFPT Γ-point phonons, permittivity and Born charges with their ground state (16 atoms, 4×4×4 k-mesh, further k-points of its own for the field's response): 24 s on 16 vCPUs (AMD EPYC).", "pydefect, finite-size charge corrections, 149 runs: 1 to 4 s each on 4 vCPUs, summing to 6.0 min.", "Its runs, timed or not, include those on the perfect crystal, and the semilocal search for the defect's structures."]}}